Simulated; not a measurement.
{"series": "C on O's site in Al2O3, at each charge, as a scatterer of heat", "what_changes": "the charge", "about": "These values are gathered from the members' own records, and the series may have further members that aren't given here. A pair of members is compared in the methods that have both. The methods disagree on it if two put it in opposite orders, each by more than any stated margin, and it's otherwise too close to tell if one is within that margin. Signs are counted likewise. A percentage is null where the mean size is within the margin. Agreement between methods doesn't show that they're right.", "quantities": [{"quantity": "the thermal resistivity that 1e20 defects per cm³ add at 300 K, in m K/kW", "methods_and_checks": ["Each value is from VASP's force constants in that method, our T-matrix for one defect, and phono3py's Boltzmann equation, with our own sum over the three lowest branches. HSE06 and PBEsol take part of their force constants from r²SCAN, so the three aren't independent. Scattering by free carriers is left out, and for dopants that give them the measured added resistivity is typically four times r²SCAN's. For other impurities r²SCAN's is typically off by a factor of 1.6, either way. Both missed our pass mark of 1.5. Defects nearly always lower the conductivity, so the tally of signs says little here."], "members": [{"member": "a charge of +4", "note": "In r²SCAN the guest has moved 1.4 Å off the site of the O that it replaces, so it isn't a plain substitution, and is more like an interstitial beside a vacancy.", "r²SCAN": 14.9, "HSE06": 15.3, "PBEsol": 16.2}, {"member": "a charge of 0", "r²SCAN": 1.69, "HSE06": 1.74, "PBEsol": 1.92}, {"member": "a charge of −1", "r²SCAN": 1.93, "HSE06": 1.95, "PBEsol": 2.02}, {"member": "a charge of −2", "r²SCAN": 4.16, "HSE06": 4.27, "PBEsol": 4.38}], "agreement": {"all methods": {"on_each_member's_sign": {"agree": 4, "disagree": 0}, "on_each_pair's_order": {"agree": 6, "disagree": 0}}, "HSE06 against r²SCAN": {"on_each_member's_sign": {"agree": 4, "disagree": 0}, "on_each_pair's_order": {"agree": 6, "disagree": 0}, "mean_difference": 0.145, "mean_absolute_difference_as_percent_of_the_mean_size": 2.6, "mean_absolute_difference_in_changes_between_members_as_percent_of_their_mean_size": 2.9}, "PBEsol against r²SCAN": {"on_each_member's_sign": {"agree": 4, "disagree": 0}, "on_each_pair's_order": {"agree": 6, "disagree": 0}, "mean_difference": 0.46, "mean_absolute_difference_as_percent_of_the_mean_size": 8.1, "mean_absolute_difference_in_changes_between_members_as_percent_of_their_mean_size": 8.7}}}, {"quantity": "the fall in the conductivity, as a mean over directions, at 300 K with 1e20 defects per cm³, in per cent", "methods_and_checks": ["Each value is from VASP's force constants in that method, our T-matrix for one defect, and phono3py's Boltzmann equation, with our own sum over the three lowest branches. HSE06 and PBEsol take part of their force constants from r²SCAN, so the three aren't independent. Scattering by free carriers is left out, and for dopants that give them the measured added resistivity is typically four times r²SCAN's. For other impurities r²SCAN's is typically off by a factor of 1.6, either way. Both missed our pass mark of 1.5. Defects nearly always lower the conductivity, so the tally of signs says little here."], "members": [{"member": "a charge of +4", "note": "In r²SCAN the guest has moved 1.4 Å off the site of the O that it replaces, so it isn't a plain substitution, and is more like an interstitial beside a vacancy.", "r²SCAN": 36.6, "HSE06": 35.9, "PBEsol": 36.8}, {"member": "a charge of 0", "r²SCAN": 6.2, "HSE06": 6.0, "PBEsol": 6.4}, {"member": "a charge of −1", "r²SCAN": 7.0, "HSE06": 6.7, "PBEsol": 6.8}, {"member": "a charge of −2", "r²SCAN": 13.9, "HSE06": 13.5, "PBEsol": 13.6}], "agreement": {"margin": 1.0, "all methods": {"on_each_member's_sign": {"agree": 4, "disagree": 0}, "on_each_pair's_order": {"agree": 5, "disagree": 0, "too_close_to_tell": 1}}, "HSE06 against r²SCAN": {"on_each_member's_sign": {"agree": 4, "disagree": 0}, "on_each_pair's_order": {"agree": 5, "disagree": 0, "too_close_to_tell": 1}, "mean_difference": -0.4, "mean_absolute_difference_as_percent_of_the_mean_size": 2.5, "mean_absolute_difference_in_changes_between_members_as_percent_of_their_mean_size": 1.6}, "PBEsol against r²SCAN": {"on_each_member's_sign": {"agree": 4, "disagree": 0}, "on_each_pair's_order": {"agree": 5, "disagree": 0, "too_close_to_tell": 1}, "mean_difference": -0.025, "mean_absolute_difference_as_percent_of_the_mean_size": 1.4, "mean_absolute_difference_in_changes_between_members_as_percent_of_their_mean_size": 1.9}}}, {"quantity": "the guest's mean stiffness against being moved alone, as a change in per cent from that of the atom that it replaces", "methods_and_checks": ["Each value is from VASP's force constants in that method, our T-matrix for one defect, and phono3py's Boltzmann equation, with our own sum over the three lowest branches. HSE06 and PBEsol take part of their force constants from r²SCAN, so the three aren't independent. Scattering by free carriers is left out, and for dopants that give them the measured added resistivity is typically four times r²SCAN's. For other impurities r²SCAN's is typically off by a factor of 1.6, either way. Both missed our pass mark of 1.5."], "members": [{"member": "a charge of +4", "note": "In r²SCAN the guest has moved 1.4 Å off the site of the O that it replaces, so it isn't a plain substitution, and is more like an interstitial beside a vacancy.", "r²SCAN": 63.0, "HSE06": 77.0, "PBEsol": 74.0}, {"member": "a charge of 0", "r²SCAN": -7.0, "HSE06": -8.0, "PBEsol": -7.0}, {"member": "a charge of −1", "r²SCAN": 33.0, "HSE06": 33.0, "PBEsol": 33.0}, {"member": "a charge of −2", "r²SCAN": 70.0, "HSE06": 71.0, "PBEsol": 71.0}], "agreement": {"margin": 2.0, "all methods": {"on_each_member's_sign": {"agree": 4, "disagree": 0}, "on_each_pair's_order": {"agree": 5, "disagree": 1}}, "HSE06 against r²SCAN": {"on_each_member's_sign": {"agree": 4, "disagree": 0}, "on_each_pair's_order": {"agree": 5, "disagree": 1}, "mean_difference": 3.5, "mean_absolute_difference_as_percent_of_the_mean_size": 9.2, "mean_absolute_difference_in_changes_between_members_as_percent_of_their_mean_size": 17.6}, "PBEsol against r²SCAN": {"on_each_member's_sign": {"agree": 4, "disagree": 0}, "on_each_pair's_order": {"agree": 5, "disagree": 1}, "mean_difference": 3.0, "mean_absolute_difference_as_percent_of_the_mean_size": 6.9, "mean_absolute_difference_in_changes_between_members_as_percent_of_their_mean_size": 13.0}}}]}